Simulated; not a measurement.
{"title": "The residual resistivity of CoSi2 (fluorite) with C on sites of Si, 12.1 for each 100 of all its sites, which is 18% of its Si sites", "composition, at.%": {"Co": 33.3, "Si": 54.6, "C": 12.1}, "the perfect crystal": "CoSi2 (fluorite), Fm-3m (225)", "series": ["The residual resistivity of CoSi2 (fluorite) with C on sites of Si", "The residual resistivity of CoSi2 (fluorite) with defects, about 12 for each 100 of all the crystal's sites", "The residual resistivity of silicides with C on sites of Si, about 12 for each 100 of all the crystal's sites"], "method": "The Kubo–Greenwood formula, summed by our own script on the levels and velocities of plane-wave PAW DFT in VASP 6.6.1, in r²SCAN, PBEsol and LDA, all on structures that PBEsol relaxed at 520 eV on 2×2×2 k-points. Each method has one self-consistent run on each cell, on 8 other inequivalent k-points, at 400 eV, with a Gaussian smearing of 0.1 eV and the PBE PAW datasets C, Si and Co. These cells have no spin, since PBEsol, begun with parallel moments, had kept none over 0.15 μB by the end of its relaxation, though its iterations can lose weak ones. A periodic cell conducts perfectly by itself, so each one's conductivity, as a mean over directions, was summed with an added scattering rate η of 0.1 to 0.5 eV (a Lorentzian's half width), and fitted to 1/(ρ + aη) + cη. The result is the cells' mean ρ, and the extrapolation is our own. The atoms are at rest, so it leaves out phonons, as well as grain boundaries, surfaces, spin–orbit coupling and localisation beyond the cell.", "structures found by": "Three supercells of different shapes each had 69 Co and 138 Si sites. In each, 25 random Si atoms were replaced by C. Each cell was shaken and relaxed on the learned potential PET-MAD, and PBEsol then relaxed its atoms and its cell. The disorder is frozen in, and wasn't annealed. We didn't calculate whether the crystal would hold so much, or would hold it in this form, so a real film may instead have other defects, clusters or a second phase.", "our tests": "We compared about 680 of our results with about 3 defects for each 100 sites, in PBEsol, with the dilute limit by another method and program, which they needn't match exactly. In hosts with ample carriers, about 530 defects with no spin gave a median of 0.99 times that limit, with four fifths between 0.78 and 1.22 times, and all between 0.3 and 2.5. Another 70 weak scatterers, whose limit is under 5 µΩ·cm, gave 0.8 to 2.3 times, and 34 that were run with spin 0.2 to 1.9. In semimetals and other hosts with few carriers, 46 gave 0.1 to 3.3 times. That leaves out the cases that we call unresolved and ten whose guests lay in another place, and no larger amount was compared. The functionals share these errors, so their spread is no bound on them.", "lab check": "This method narrowly passed its lab check on crystals. r²SCAN (or PBEsol, for three with moments) was off by a factor of 1.32 on average, where our limit for passing is 1.35, against the measured residual resistivities of 21 crystals with 2 to 26% of vacancies or solutes. It gave 0.6 to 1.3 times the measured value, but 3.5 times for one nitride whose perfect crystal is unstable. It put in the right order all ten pairs that differ only in amount, and whose measured values differ by over 20%. None had interstitials or exchanged atoms, and none was of NiAl, TiN, Ru, Mo, Rh or Ir.", "doubts": ["Some of these results are doubtful; see the notes after them."], "results": {"r²SCAN": {"the residual resistivity, in µΩ·cm": 361, "the same from each cell alone, µΩ·cm": [439, 288, 357], "the same from η of 0.2 to 0.6 eV, µΩ·cm": 357, "the same for the perfect crystal, which should give zero, µΩ·cm": 0.3, "states at the Fermi level, per eV and atom": 0.27, "the perfect crystal's states there": 0.31}, "PBEsol": {"the residual resistivity, in µΩ·cm": 328, "the same from each cell alone, µΩ·cm": [391, 267, 325], "the same from η of 0.2 to 0.6 eV, µΩ·cm": 325, "the same for the perfect crystal, which should give zero, µΩ·cm": 0.4, "states at the Fermi level, per eV and atom": 0.3, "the perfect crystal's states there": 0.34}, "LDA": {"the residual resistivity, in µΩ·cm": 322, "the same from each cell alone, µΩ·cm": [383, 263, 318], "the same from η of 0.2 to 0.6 eV, µΩ·cm": 319, "the same for the perfect crystal, which should give zero, µΩ·cm": 0.4, "states at the Fermi level, per eV and atom": 0.3, "the perfect crystal's states there": 0.34}}, "the methods' range, as % of their mean": 12, "the resistivity over the number of defects for each 100 of all the sites, µΩ·cm": {"r²SCAN": 30, "PBEsol": 27, "LDA": 27}, "each element's rough share of the states at the Fermi level within the atoms' spheres, in r²SCAN, %": {"Co": 80, "Si": 15, "C": 5}, "the relaxed cells, in PBEsol": {"density, g/cm³": 5.23, "the perfect crystal's density, g/cm³": 5.09, "swelling over the perfect crystal with as many sites, % by volume (unsure by 0.5 points or more)": -7.6, "the largest principal strain of any cell against the perfect crystal, at equal volumes, % (unsure by up to 2 points)": 2.5, "rms move of the atoms from their sites, Å": 0.47, "shortest and typical distance from an atom of the first element to the nearest of the second, Å": {"C–C": [2.34, 3.01], "C–Co": [1.83, 1.91], "C–Si": [1.86, 2.07], "Co–Co": [2.38, 2.78], "Co–Si": [2.14, 2.24], "Si–Si": [2.33, 2.49]}}, "the first cell": {"vectors, Å": [[5.468, -7.839, 7.718], [-10.417, -7.633, -2.713], [7.842, -7.914, -10.127]], "atoms, Å": [["C", 4.25, -14.08, -6.73], ["C", -1.74, -17.04, -9.51], ["C", 1.23, -14.68, -5.95], ["C", 2.96, -18.12, -4.7], ["C", -0.61, -11.79, -8.46], ["C", 0.86, -11.63, -3.23], ["C", 3.62, -11.49, -1.61], ["C", 6.76, -8.72, -4.1], ["C", 1.06, -17.16, -1.79], ["C", 6.62, -12.16, -1.19], ["C", -1.42, -16.23, -3.36], ["C", -1.26, -13.53, -0.75], ["C", -3.89, -14.31, -1.7], ["C", 6.55, -9.82, 0.69], ["C", -4.2, -11.31, -1.14], ["C", -6.11, -11.79, -3.55], ["C", -1.06, -11.25, 1.71], ["C", 3.91, -8.89, 4.31], ["C", -3.53, -6.77, -1.17], ["C", 6.21, -11.49, -9.23], ["C", 1.51, -3.56, 0.86], ["C", 9.39, -14.39, -3.75], ["C", 0.54, -18.83, -7.31], ["C", 8.88, -16.66, -1.64], ["C", 4.55, -6.86, 6.48], ["Si", 1.59, -14.34, -9.08], ["Si", 4.21, -11.73, -6.37], ["Si", 4.13, -11.89, -9.02], ["Si", 6.59, -9.25, -6.55], ["Si", 6.63, -9.47, -8.98], ["Si", -0.91, -13.85, -8.86], ["Si", 1.09, -17.06, -6.49], ["Si", 3.73, -14.48, -3.56], ["Si", 6.53, -11.71, -3.45], ["Si", 6.66, -11.82, -6.04], ["Si", -2.01, -17.05, -6.19], ["Si", 6.6, -14.26, -1.28], ["Si", 6.11, -14.23, -3.77], ["Si", 9.94, -12.21, -1.41], ["Si", 9.43, -11.84, -3.7], ["Si", 1.72, -16.98, -3.81], ["Si", 6.92, -16.88, -1.3], ["Si", 4.03, -6.56, -6.61], ["Si", 9.34, -14.55, -1.47], ["Si", 1.6, -18.91, -1.23], ["Si", 1.91, -19.67, -3.87], ["Si", 4.1, -17.09, -1.2], ["Si", 1.52, -9.09, -6.29], ["Si", -1.08, -14.52, -6.45], ["Si", 1.78, -11.63, -6.16], ["Si", 3.99, -9.08, -3.7], ["Si", 4.07, -9.09, -6.16], ["Si", -3.72, -14.35, -6.77], ["Si", -3.52, -13.81, -9.28], ["Si", -0.69, -11.9, -6.17], ["Si", 1.33, -14.39, -3.84], ["Si", 3.89, -11.78, -3.86], ["Si", 7.21, -9.26, -1.02], ["Si", -1.18, -14.29, -3.91], ["Si", 4.32, -14.35, 1.39], ["Si", 4.09, -14.63, -1.1], ["Si", 6.79, -11.76, 1.09], ["Si", -0.95, -16.65, -1.49], ["Si", 1.6, -14.09, -1.23], ["Si", 6.94, -14.32, 1.32], ["Si", -6.51, -11.49, -6.76], ["Si", 9.39, -11.7, 1.12], ["Si", -3.66, -9.3, -6.42], ["Si", -3.94, -11.73, -6.39], ["Si", -1.2, -9.11, -3.68], ["Si", -1.05, -9.26, -6.26], ["Si", 1.52, -6.3, -3.65], ["Si", -1.26, -11.69, -3.71], ["Si", 1.38, -9.1, -1.14], ["Si", 1.39, -8.77, -3.73], ["Si", 4.16, -6.48, -1.14], ["Si", 4.15, -6.42, -3.68], ["Si", -3.84, -11.71, -3.9], ["Si", 1.97, -11.57, 1.36], ["Si", 1.45, -11.68, -1.17], ["Si", 4.51, -9.2, 1.15], ["Si", 3.99, -9.26, -1.31], ["Si", -3.72, -14.26, -3.74], ["Si", -1.19, -11.65, -1.0], ["Si", 1.77, -14.28, 1.2], ["Si", 4.17, -11.87, 4.06], ["Si", 4.34, -11.69, 1.47], ["Si", 6.85, -9.14, 3.89], ["Si", -0.71, -14.29, 0.85], ["Si", 1.39, -3.77, -3.79], ["Si", -6.31, -8.66, -4.0], ["Si", -0.84, -16.84, 1.09], ["Si", -3.88, -6.3, -4.04], ["Si", -3.87, -9.08, -3.77], ["Si", -1.25, -6.36, -1.11], ["Si", -1.28, -6.49, -3.72], ["Si", 1.19, -3.78, -1.2], ["Si", -1.17, -9.14, 1.41], ["Si", -1.18, -9.14, -1.11], ["Si", 1.37, -6.62, 1.37], ["Si", 1.47, -6.33, -1.11], ["Si", -6.47, -11.49, -1.44], ["Si", -3.86, -8.95, -1.24], ["Si", 1.9, -8.87, 3.97], ["Si", 1.62, -9.14, 1.46], ["Si", 4.63, -7.41, 3.44], ["Si", 3.78, -6.35, 1.55], ["Si", -3.97, -11.73, 1.01], ["Si", -0.94, -14.02, 3.68], ["Si", -4.04, -3.53, -1.39], ["Si", 1.6, -11.53, 3.85], ["Si", 4.04, -8.94, 6.4], ["Si", -3.61, -14.28, 3.66], ["Si", -3.54, -14.21, 0.93], ["Si", -1.04, -11.51, 3.73], ["Si", -8.94, -8.88, -4.08], ["Si", -6.73, -6.4, -1.4], ["Si", -6.52, -8.9, -1.41], ["Si", 4.12, -14.38, -8.75], ["Si", -1.44, -3.78, -1.06], ["Si", -9.02, -9.18, -1.53], ["Si", -3.92, -9.02, 1.36], ["Si", 6.7, -14.34, -6.24], ["Si", -1.1, -6.61, 1.4], ["Si", 9.05, -11.69, -6.1], ["Si", 1.39, -16.73, -8.88], ["Si", -3.89, -11.93, 3.56], ["Si", 6.33, -16.88, -3.79], ["Si", 6.25, -16.85, -6.24], ["Si", 1.5, -6.33, 3.91], ["Si", -6.58, -11.77, 1.23], ["Si", 3.73, -17.2, -6.21], ["Si", 6.9, -19.56, -3.75], ["Si", 9.26, -16.64, -3.8], ["Si", 11.87, -14.77, -1.03], ["Si", 4.4, -19.11, -3.95], ["Si", -1.37, -14.04, -11.41], ["Si", 1.51, -11.77, -8.74], ["Co", -0.3, -15.74, -10.03], ["Co", -4.8, -5.52, -0.48], ["Co", 4.81, -10.05, -10.04], ["Co", -0.64, -17.38, -8.04], ["Co", 2.64, -15.41, -7.22], ["Co", 5.59, -12.93, -7.68], ["Co", 7.86, -10.98, -7.9], ["Co", 1.93, -19.16, -6.06], ["Co", 4.81, -15.26, -5.38], ["Co", 7.98, -13.26, -4.61], ["Co", 5.58, -18.43, -2.23], ["Co", 7.83, -15.3, -2.89], ["Co", 11.0, -13.65, -2.84], ["Co", -2.01, -12.13, -9.78], ["Co", -2.28, -15.55, -8.3], ["Co", 0.74, -13.35, -7.24], ["Co", 2.98, -10.3, -7.76], ["Co", 4.81, -8.44, -8.11], ["Co", -0.03, -15.92, -4.96], ["Co", 2.84, -13.52, -5.49], ["Co", 5.52, -10.27, -4.86], ["Co", -0.23, -17.85, -3.25], ["Co", 2.5, -15.8, -2.16], ["Co", 4.95, -12.84, -2.16], ["Co", 8.08, -11.17, -2.01], ["Co", 5.61, -15.73, 0.1], ["Co", 8.15, -12.99, -0.27], ["Co", -5.12, -12.81, -8.0], ["Co", -2.1, -10.89, -7.5], ["Co", -2.44, -13.04, -5.29], ["Co", 0.45, -10.53, -4.7], ["Co", 2.8, -7.64, -4.99], ["Co", -2.04, -14.68, -1.94], ["Co", 0.02, -13.05, -2.4], ["Co", 2.35, -10.54, -2.79], ["Co", 5.59, -7.98, -2.42], ["Co", 0.79, -15.89, -0.25], ["Co", 3.19, -12.79, -0.15], ["Co", 5.16, -11.04, -0.5], ["Co", 5.6, -13.01, 2.69], ["Co", 8.03, -10.31, 2.35], ["Co", -5.43, -10.52, -4.98], ["Co", -2.53, -7.84, -5.11], ["Co", -4.98, -12.88, -2.35], ["Co", -2.67, -10.53, -2.35], ["Co", 0.08, -7.66, -2.35], ["Co", 2.96, -4.81, -2.21], ["Co", -3.12, -12.8, -0.83], ["Co", 0.18, -10.63, 0.4], ["Co", 2.82, -7.84, 0.06], ["Co", -2.13, -15.35, 2.27], ["Co", 0.27, -12.67, 2.21], ["Co", 3.24, -10.25, 2.81], ["Co", 6.42, -8.31, 1.88], ["Co", 5.31, -10.31, 5.18], ["Co", -7.43, -10.35, -3.09], ["Co", -5.02, -7.4, -2.45], ["Co", -2.83, -5.21, -2.33], ["Co", -5.3, -10.21, -0.01], ["Co", -2.49, -7.8, 0.1], ["Co", 0.09, -4.97, 0.37], ["Co", -5.28, -13.35, 2.33], ["Co", -2.64, -10.48, 2.48], ["Co", 0.2, -7.95, 2.81], ["Co", 2.12, -4.72, 2.27], ["Co", -2.39, -12.81, 4.99], ["Co", 0.18, -10.01, 4.93], ["Co", 3.0, -7.25, 5.38], ["Co", -10.31, -7.69, -2.64]]}, "notes_on_the_results": {"doubts": ["Above about 300 µΩ·cm, localisation and the functionals' too small gaps matter, so the true value may be far higher.", "In the relaxation up to 20% of a cell's atoms on sites moved by over 0.6 Å, so the lattice has partly rebuilt itself, and the name says only how it began.", "A relaxation stopped early, with forces of up to 0.26 eV/Å and pressures of up to 0.4 GPa."]}, "run_times": ["relaxations with the learned potential PET-MAD, and not DFT, 4 runs (207 atoms): 48 to 210 s each on 4 vCPUs (AMD EPYC).", "PBEsol test for moments, in VASP, 4 runs (207 atoms): 1,070 to 3,242 s each on 32 vCPUs (AMD EPYC, Intel Xeon).", "PBEsol relaxation, in VASP, 12 runs (207 atoms): 954 to 8,240 s each on 32 vCPUs (AMD EPYC, Intel Xeon).", "r²SCAN single point with optical matrix elements, in VASP, 6 runs (207 atoms): 1,421 to 3,770 s each on 32 vCPUs (AMD EPYC, Intel Xeon).", "PBEsol single point with optical matrix elements, in VASP, 6 runs (207 atoms): 939 to 3,065 s each on 32 vCPUs (AMD EPYC, Intel Xeon).", "LDA single point with optical matrix elements, in VASP, 6 runs (207 atoms): 1,078 to 3,191 s each on 32 vCPUs (AMD EPYC)."]}